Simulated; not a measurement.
{"formula": "Mg2Ga2Te5", "space_group": "P-3m1", "property": "phonon spectrum", "method": {"name": "harmonic phonons by finite displacements in r²SCAN+rVV10", "program": "The DFT code for the forces and phonopy 4.13 for the interpolation, with our own scripts for the force constants and sums", "known_error": "In our tests of r²SCAN on insulators without moments, the highest optical frequency at Γ, without any longitudinal shift, was typically 1.3% from the measured one (91 crystals) and the entropy at 298 K 1.2% (62), with nine in ten within about 6 and 4%, but one soft polar mode was 30% too low."}, "notes": ["The force constants are from frozen waves at 4 distinct wavevectors, on a superlattice that is at least 8 Å across.", "The LO–TO splitting is from Born charges and ε∞ found by perturbation theory with r²SCAN.", "The sums over the modes are given whether or not the crystal survives to each temperature, and leave out anharmonicity and thermal expansion.", "An instability between the calculated wavevectors could be missed, as could a weak one to a uniform strain.", "The Debye temperature is that of a Debye spectrum with the same mean frequency, and can lie far from the usual one, which rests on the sound waves.", "The dispersion's lines are in the reciprocal axes of the conventional cell, and run from Γ up to the wave that doubles the primitive cell. A point with * is interpolated, which is least sure for the lowest branches, and can make a real mode imaginary. At ζ = 0 the longitudinal modes have their shift for that direction. On a superlattice under 10 Å across, a low mode with * can be off by half or more, as one was in our test of HfVGe.", "The values leave out spin–orbit coupling.", "The remaining notes are on the crystal's structure and ground state.", "The ground state's two gaps alone don't show whether spin–orbit coupling has inverted the bands.", "With spin–orbit coupling a gap in r²SCAN+rVV10 is usually too narrow, unless the bands are inverted, so it needn't be nearer the real one than the gap without."], "caution": "Some of these results are doubtful; see the notes after them.", "values": {"has_imaginary_modes": false, "highest_frequency_cm-1": 272, "optical_frequencies_at_gamma_cm-1": [27, 27, 32, 32, 47, 47, 52, 60, 60, 94, 135, 140, 162, 162, 162, 162, 204, 204, 213, 213, 230, 259, 261, 272], "frequencies_at_zone_boundary_cm-1": {"A": [12, 12, 21, 21, 22, 34, 34, 45, 46, 46, 60, 60, 96, 134, 141, 162, 162, 162, 162, 204, 204, 213, 213, 252, 261, 264, 272], "M": [37, 52, 53, 58, 61, 66, 66, 78, 79, 82, 92, 96, 114, 133, 136, 152, 154, 180, 182, 187, 188, 209, 215, 224, 235, 236, 270], "L": [37, 52, 56, 57, 62, 64, 65, 79, 80, 80, 94, 94, 115, 134, 135, 152, 154, 180, 183, 186, 189, 209, 215, 224, 236, 236, 270]}, "dispersion_cm-1": {"(ζ, 0, 0)": {"ζ = 0": [0, 0, 0, 27, 27, 32, 32, 47, 47, 52, 60, 65, 94, 135, 140, 162, 162, 162, 170, 204, 213, 213, 230, 243, 259, 261, 272], "ζ = 1/4*": [32, 36, 40, 41, 47, 50, 56, 71, 71, 77, 87, 91, 99, 128, 132, 157, 158, 178, 184, 200, 207, 213, 223, 227, 243, 247, 264], "ζ = 1/2": [37, 52, 53, 58, 61, 66, 66, 78, 79, 82, 92, 96, 114, 133, 136, 152, 154, 180, 182, 187, 188, 209, 215, 224, 235, 236, 270]}, "(ζ, ζ, 0)": {"ζ = 0": [0, 0, 0, 27, 27, 32, 32, 47, 47, 52, 60, 65, 94, 135, 140, 162, 162, 162, 170, 204, 213, 213, 230, 243, 259, 261, 272], "ζ = 1/3*": [53, 53, 57, 57, 65, 79, 79, 79, 86, 101, 101, 101, 103, 128, 128, 165, 167, 169, 169, 181, 181, 219, 226, 226, 233, 233, 245], "ζ = 1/2": [37, 52, 53, 58, 61, 66, 66, 78, 79, 82, 92, 96, 114, 133, 136, 152, 154, 180, 182, 187, 188, 209, 215, 224, 235, 236, 270]}, "(0, 0, ζ)": {"ζ = 0": [0, 0, 0, 27, 27, 32, 32, 47, 47, 52, 60, 60, 94, 135, 141, 162, 162, 162, 162, 204, 204, 213, 213, 252, 261, 264, 272], "ζ = 1/4*": [8, 8, 14, 24, 24, 33, 33, 47, 47, 49, 60, 60, 95, 134, 141, 162, 162, 162, 162, 204, 204, 213, 213, 252, 261, 264, 272], "ζ = 1/2": [12, 12, 21, 21, 22, 34, 34, 45, 46, 46, 60, 60, 96, 134, 141, 162, 162, 162, 162, 204, 204, 213, 213, 252, 261, 264, 272]}}, "density_of_states": {"bin_width_cm-1": 20, "percent_of_modes": [0, 5, 15, 14, 12, 3, 7, 6, 6, 8, 9, 9, 4, 3]}, "mean_frequency_cm-1": 133, "mean_frequency_by_element_cm-1": {"Mg": 200, "Ga": 156, "Te": 98}, "debye_temperature_of_the_mean_frequency_K": 256, "widest_gap_cm-1": 12, "branch_groups": [{"branches": 13, "range_cm-1": [0, 115], "kinetic_energy_percent": {"Te": 81, "Ga": 13}}, {"branches": 2, "range_cm-1": [127, 141], "kinetic_energy_percent": {"Te": 94}}, {"branches": 12, "range_cm-1": [152, 272], "kinetic_energy_percent": {"Mg": 44, "Ga": 35, "Te": 21}}], "zero_point_energy_meV_per_atom": 24.8, "vibrational_free_energy_meV_per_atom": {"50 K": 23, "100 K": 17, "200 K": -9, "298 K": -46, "600 K": -203, "1000 K": -471}, "vibrational_entropy_J_per_K_mol_atoms": {"50 K": 7.1, "100 K": 17.1, "200 K": 31.5, "298 K": 40.8, "600 K": 57.9, "1000 K": 70.5}, "isochoric_heat_capacity_J_per_K_mol_atoms": {"50 K": 10.7, "100 K": 18.1, "200 K": 22.7, "298 K": 23.9, "600 K": 24.7, "1000 K": 24.8}, "isochoric_specific_heat_at_298_K_J_per_g_K": 0.26, "mean_on_site_force_constant_N_per_m": {"Mg": 62, "Ga": 120, "Te": 93}, "rms_displacement_along_one_axis_at_298_K_Å": {"Mg": 0.143, "Ga": 0.121, "Te": 0.121}, "rms_displacement_along_one_axis_at_0_K_Å": {"Mg": 0.066, "Ga": 0.047, "Te": 0.043}, "rms_displacement_by_axis_at_298_K_Å": {"Mg": {"c": 0.141, "perpendicular to c": 0.144}, "Ga": {"c": 0.124, "perpendicular to c": 0.12}, "Te": {"c": 0.118, "perpendicular to c": 0.123}}}, "structure": {"cell": {"a": 4.216, "c": 17.342}, "sites": [["Mg", "2d", "1/3", "2/3", 0.1], ["Ga", "2d", "1/3", "2/3", 0.6683], ["Te", "1a", 0, 0, 0], ["Te", "2d", "1/3", "2/3", 0.3998], ["Te", "2d", "1/3", "2/3", 0.814]], "relaxed_in": "r²SCAN+rVV10", "starting_structure": "a calculated one, made by putting other elements into a structure from the Materials Project or the Crystallography Open Database and relaxing it with the learned potential PET-OMat"}, "ground_state": {"method": "r²SCAN+rVV10", "program": "dft", "energy_above_hull_meV_per_atom": 26, "magnetic_order": "none"}, "notes_on_the_results": {"notes": ["The optical frequencies at Γ are without the shift of the longitudinal modes, which takes none above the highest.", "The zone's boundary is listed only where a wave doubles the cell. The softest mode there has 80% of its kinetic energy on Te and 12% on Ga, and moves the atoms mostly perpendicular to c.", "The displacements are rough, since they rest on long waves that slide layers, chains or molecules past one another.", "The remaining notes are on the crystal's structure and ground state.", "In r²SCAN+rVV10, a gap as narrow as this crystal's is often half the real one, or less."]}, "run_times": {"this_property": ["r²SCAN+rVV10 single point (9 atoms, 288 k-points): 24 s on 4 vCPUs (AMD EPYC).", "r²SCAN+rVV10 single point, 36 runs: from 19 s (9 atoms, 288 k-points) to 65 s (18 atoms, 144 k-points) on 16 vCPUs, summing to 23 min.", "r²SCAN DFPT permittivity and Born charges with their ground state (9 atoms, 225 k-points, further k-points of its own for the field's response): 2.6 min on 4 vCPUs (Intel Xeon Platinum 8488C).", "phonopy, phonon spectrum and thermal properties from given force constants (9 atoms): 5 s on 4 vCPUs (AMD EPYC).", "phonopy, phonon density of states from given force constants (9 atoms): 3 s on 4 vCPUs (AMD EPYC).", "phonopy, phonon dispersion from given force constants (9 atoms): 3 s on 4 vCPUs (AMD EPYC).", "Together these used 6.4 vCPU-hours."]}}